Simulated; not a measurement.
{"formula": "Eu2Ti2O7", "space_group": "Fd-3m", "property": "magnetic ground state among collinear orders", "method": {"name": "r²SCAN", "program": "dft", "known_error": "On compounds whose moments are Eu's in our tests, it told rightly whether a magnet has a net moment or is an antiferromagnet in 40 of 65, gave a net moment to 25 of the 51 antiferromagnets, and gave moments to all 6 that have no magnetic order. Its competing phases and elements may have used one too. Put on one zero, their energies agreed within 0.13 meV per atom in nine of ten, but about one magnetic run in fifty ended in another state."}, "notes": ["The moments are spins alone, and a site's is that within a sphere whose radius is about 0.4 of its atom's shortest bond.", "A label such as O1 counts that element's sites, in the structure's order.", "r²SCAN puts Eu's filled 4f levels too high, which narrows the gap of a compound of divalent Eu or closes it, and its volume can be 5% too small. It also binds trivalent Eu too weakly, by about 0.6 eV for each Eu atom beyond its usual error, in our test against measurement.", "Beside the open 4f shell of trivalent Ce, Eu or Yb, the gap in r²SCAN usually opens at the 4f levels, and was 4 to 8 times too narrow in our tests on five oxides."], "caution": "Some of these results are doubtful; see the notes after them.", "structure": {"origin_choice": 2, "cell": {"a": 10.201}, "sites": [["Eu", "16c", 0, 0, 0], ["Ti", "16d", 0.5, 0.5, 0.5], ["O", "8a", 0.125, 0.125, 0.125], ["O", "48f", 0.4234, 0.125, 0.125]], "relaxed_in": "r²SCAN", "starting_structure": "a measured one from the Crystallography Open Database"}, "values": {"magnetic_order": "ferromagnetic", "kind_of_order_is_decided_in_this_method": true, "net_moment_μB_per_formula_unit": 12.0, "magnetisation_T": 1.05, "site_moments_μB": {"Eu": 5.94, "O1": -0.11, "O2": -0.04}, "list_of_orders": [{"order": "parallel spins", "energy_meV_per_magnetic_atom": 0}, {"order": "spins opposed in 1/4 of the Eu–Eu pairs at 3.61 Å and half at 6.25 Å", "energy_meV_per_magnetic_atom": 4.3}, {"order": "spins opposed in 1/3 of the Eu–Eu pairs at 3.61 Å and 2/3 at 6.25 Å", "energy_meV_per_magnetic_atom": 5.8}, {"order": "spins opposed in 2/3 of the Eu–Eu pairs at 3.61 Å and 2/3 at 6.25 Å", "energy_meV_per_magnetic_atom": 10.1}]}, "ground_state": {"method": "r²SCAN", "program": "dft", "energy_above_hull_meV_per_atom": 0}, "notes_on_the_results": {"notes": ["By their coarse meshes of k-points, the list's energies can be several meV off.", "Its Eu has a moment of about 6 μB, which marks it as trivalent, or nearly so. The real trivalent ion has no moment in its ground state, since its orbital moment, which is left out here, cancels its spin. r²SCAN also puts its one empty majority-spin 4f level at or just above the Fermi level, which closes any real gap or makes it far too narrow.", "This is the lowest state found from five collinear starts. The list's distances and energies, per Eu, are from rougher runs with fewer k-points, on the structure relaxed from parallel spins. With the full k-points, and relaxed only where that promised a gain, the best other state lies 4.3 meV per Eu higher. The list leaves out further states, from +10.3 up."]}}